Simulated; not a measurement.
{"formula": "InSbSe3", "space_group": "Pnma", "property": "electronic permittivity and Born charges", "method": {"name": "HSE06 perturbation theory, with the ions held, on the structure from r²SCAN+rVV10", "program": "dft", "known_error": "In our tests of HSE06 on 19 crystals without moments, the electronic permittivity was typically 2% from the measured one, and at worst 35% too low."}, "notes": ["Those differ slightly, which adds to the error of any difference between the runs, and can by itself fail a check.", "The indices and the reflectance, at normal incidence, hold well below the gap and above the vibrations, and the polarisability is by Clausius and Mossotti's relation. A single permittivity is a mean over directions, and the single index and the reflectance follow from the mean electronic permittivity. The principal indices are listed lowest first, and the birefringence is their spread.", "Tensors have x along a and y in the plane of a and b, and a Born tensor is that of the atom at its site's listed position, with a row for each direction of the field. An element's sites are numbered in the structure's order.", "The structure's stability wasn't tested in HSE06.", "The values leave out spin–orbit coupling.", "The remaining notes are on the crystal's structure and ground state.", "The gap in r²SCAN+rVV10 is typically 20 to 30% too narrow, by our tests."], "caution": "Some of these results are doubtful; see the notes after them.", "values": {"electronic_permittivity": 10.0, "refractive_index": 3.17, "principal_refractive_indices": [3.02, 3.075, 3.388], "birefringence": 0.368, "reflectance_below_the_gap": 0.27, "electronic_polarisability_Å3_per_formula_unit": 24.3, "electronic_permittivity_tensor": [[9.12, 0, 0], [0, 11.5, 0], [0, 0, 9.46]], "born_charges_e": [{"site": "In", "mean": 3.85, "tensor": [[4.85, 0, 0.75], [0, 4.47, 0], [0.29, 0, 2.23]]}, {"site": "Sb", "mean": 3.95, "tensor": [[2.12, 0, 0.42], [0, 5.36, 0], [0.28, 0, 4.37]]}, {"site": "Se1", "mean": -2.62, "tensor": [[-2.52, 0, -0.35], [0, -2.48, 0], [-0.24, 0, -2.87]]}, {"site": "Se2", "mean": -2.86, "tensor": [[-2.71, 0, -0.6], [0, -3.37, 0], [-0.08, 0, -2.5]]}, {"site": "Se3", "mean": -2.32, "tensor": [[-1.75, 0, 0.22], [0, -3.98, 0], [0.52, 0, -1.22]]}]}, "structure": {"cell": {"a": 9.744, "b": 4, "c": 13.904}, "sites": [["In", "4c", 0.1481, 0.25, 0.0454], ["Sb", "4c", 0.0288, 0.25, 0.6429], ["Se", "4c", 0.0048, 0.25, 0.8811], ["Se", "4c", 0.161, 0.25, 0.4771], ["Se", "4c", 0.3065, 0.25, 0.2069]], "relaxed_in": "r²SCAN+rVV10", "starting_structure": "a calculated one from the Materials Project"}, "ground_state": {"method": "r²SCAN+rVV10", "program": "dft", "energy_above_hull_meV_per_atom": 0, "magnetic_order": "none"}, "notes_on_the_results": {"notes": ["The field's first k-mesh was too coarse, so HSE06's response is from a finer one.", "Where the gap without exact exchange is narrow or closed, as it is here, HSE06's electronic permittivity can be far off."]}, "run_times": {"this_property": ["HSE06 single point (20 atoms, 16 k-points): 55 s on 16 vCPUs (AMD EPYC).", "HSE06 DFPT permittivity and Born charges with their ground state (20 atoms, 16 k-points): 36 min on 32 vCPUs (AMD EPYC).", "r²SCAN DFPT permittivity and Born charges with their ground state (20 atoms, 16 k-points): 3.5 min on 16 vCPUs (AMD EPYC).", "r²SCAN DFPT permittivity and Born charges with their ground state (20 atoms, 48 k-points, further k-points of its own for the field's response): 12 min on 4 vCPUs (Intel Xeon 6975P-C).", "HSE06 DFPT permittivity and Born charges with their ground state (20 atoms, 72 k-points, further k-points of its own for the field's response): 12 min on 32 vCPUs (AMD EPYC).", "Together these used 28 vCPU-hours."]}}